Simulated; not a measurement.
{"formula": "Zr2Ni3Al9", "space_group": "C2/c", "property": "electric field gradients and quadrupole couplings", "method": {"name": "r²SCAN", "program": "our DFT code", "known_error": "In our tests on 74 crystals, 83 quadrupole couplings of various elements lay typically 10% from the measured ones, and within 25% four times in five, though small ones can be far off."}, "notes": ["The gradients are for atoms at rest. Vzz is the tensor's principal value of largest size. A coupling is the size of eQVzz/h, for the isotope's tabulated quadrupole moment Q (Stone, IAEA, INDC(NDS)-0833, 2021). A site's number counts its element's sites in the structure's order."], "caution": "Some of these results are doubtful; see the notes after them.", "values": {"sites": {"Zr": {"Vzz_1e21_V_per_m2": -3.98, "asymmetry": 0.5, "isotope": "91Zr", "quadrupole_coupling_size_MHz": 16.9, "highest_NQR_line_MHz": 4.87}, "Ni1": {"Vzz_1e21_V_per_m2": 0.79, "asymmetry": 0.69, "isotope": "61Ni", "quadrupole_coupling_size_MHz": 3.09, "highest_NQR_line_MHz": 1.66}, "Ni2": {"Vzz_1e21_V_per_m2": 0.94, "asymmetry": 0.22, "isotope": "61Ni", "quadrupole_coupling_size_MHz": 3.67, "highest_NQR_line_MHz": 1.85}, "Al1": {"Vzz_1e21_V_per_m2": -1.5, "asymmetry": 0.46, "Vzz_axis": "at 23° to its shortest bond (to Ni)", "isotope": "27Al", "quadrupole_coupling_size_MHz": 5.33, "highest_NQR_line_MHz": 1.54}, "Al2": {"Vzz_1e21_V_per_m2": 0.61, "asymmetry": 0.7, "Vzz_axis": "at 74° to its shortest bond (to Ni)", "isotope": "27Al", "quadrupole_coupling_size_MHz": 2.17, "highest_NQR_line_MHz": 0.604}, "Al3": {"Vzz_1e21_V_per_m2": 3.33, "asymmetry": 0.04, "Vzz_axis": "at 74° to its shortest bond (to Ni)", "isotope": "27Al", "quadrupole_coupling_size_MHz": 11.8, "highest_NQR_line_MHz": 3.54}, "Al4": {"Vzz_1e21_V_per_m2": -1.14, "asymmetry": 0.75, "Vzz_axis": "at 24° to its shortest bond (to Ni)", "isotope": "27Al", "quadrupole_coupling_size_MHz": 4.03, "highest_NQR_line_MHz": 1.11}, "Al5": {"Vzz_1e21_V_per_m2": 0.81, "asymmetry": 0.06, "Vzz_axis": "at 35° to its shortest bond (to Ni)", "isotope": "27Al", "quadrupole_coupling_size_MHz": 2.88, "highest_NQR_line_MHz": 0.862}}}, "structure": {"cell": {"a": 12.756, "b": 7.269, "c": 9.972, "beta": 115.69}, "sites": [["Zr", "8f", 0.1729, 0.0837, 0.2484], ["Ni", "4c", 0.25, 0.25, 0], ["Ni", "8f", 0.085, 0.2438, 0.5016], ["Al", "4e", 0, 0.354, 0.25], ["Al", "8f", 0.0593, 0.0753, 0.9254], ["Al", "8f", 0.1017, 0.4125, 0.0511], ["Al", "8f", 0.1086, 0.3098, 0.7486], ["Al", "8f", 0.2286, 0.414, 0.4329]], "relaxed_in": "r²SCAN", "starting_structure": "a calculated one from the Alexandria database"}, "ground_state": {"method": "r²SCAN", "program": "our DFT code", "energy_above_hull_meV_per_atom": 52, "magnetic_order": "none"}, "notes_on_the_results": {"notes": ["By Löwdin's projections, Al1's p orbital along the axis of Vzz holds 0.79 electrons, and the two across it 0.72 each on average; Al3's p orbital along the axis of Vzz holds 0.63 electrons, and the two across it 0.82 each on average; Al4's p orbital along the axis of Vzz holds 0.80 electrons, and the two across it 0.75 each on average. These counts move charge from anions to cations, so they compare only between sites with like neighbours, and to about 0.03 electron. In our tests an imbalance of under 0.2 electron followed the gradient poorly.", "The gradient at Ni1 and Ni2 is less sure than the known error says. In our repeats of gradients over 0.3 × 10²¹ V/m² that passed our other checks, our DFT code's and VASP's sizes differed by over a quarter at 17 of 48 sites of Ni and 12 of 44 of Ir, against 4% of all others.", "At Zr, Ni1 and Ni2, a coarser mesh of k-points may change the gradient by up to a quarter, or by 0.04 × 10²¹ V/m² where it is small."]}, "run_times": {"this_property": ["Our DFT code, r²SCAN single point with electric field gradients, 2 runs (28 atoms): 15 s (144 k-points) and 23 s (245 k-points) on 16 vCPUs.", "Our DFT code, r²SCAN single point (28 atoms, 240 k-points): 35 s on 16 vCPUs (AMD EPYC).", "Together these used 19 vCPU-minutes."]}}